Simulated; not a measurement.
{"formula": "KYS2", "space_group": "R-3m", "property": "orbital make-up of the electronic states", "method": {"name": "r²SCAN+rVV10, with Löwdin's projections of the states", "program": "our DFT code", "known_error": "In our tests on 61 crystals, our DFT code and VASP agreed within 0.05 eV on a centre and 1 point on a share nine times in ten, but another choice of orbitals often changes a share by 10 to 60% of itself, and typically moves a centre by 0.1 eV, or by 0.3 for an early metal's d and 0.7 for a metal's p."}, "notes": ["Our DFT code projects the states on free atoms' orbitals, made orthogonal by Löwdin's method, and our own script averages over energy, so counts and shares are approximate.", "A shell's centre is the mean energy of the middle 80% of its filled states, over all its element's atoms, and its marks are the means around their 10% and 90% points. Its count includes its share of the bonds, so a formally empty shell has one too.", "Energies are from the valence-band top, and states are counted down to −17 eV. A shell may have gaps between its marks, so its centre is a mean and needn't be a level. Weight in a distant band can pull a mark far out, and the centre too.", "The shares of the highest filled and the lowest empty state are means over any states that are degenerate with them. Those within 0.3 eV can differ, since a flatter band nearby can outweigh that state.", "The rest of the states lies in shells that aren't named, such as most elements' outer s, or in no orbital, as between the atoms. Most metals' empty p shells aren't projected on, so their neighbours' counts and shares take in part of that weight.", "The d shell of Y is wide enough to take in part of the neighbours' states, so its weight in the filled states can be too high.", "The remaining notes are on the crystal's structure and ground state.", "The gap in r²SCAN+rVV10 is typically 20 to 30% too narrow, by our tests."], "structure": {"cell": {"a": 4.025, "c": 21.805}, "sites": [["K", "3a", 0, 0, 0], ["Y", "3b", 0, 0, 0.5], ["S", "6c", 0, 0, 0.2348]], "relaxed_in": "r²SCAN+rVV10", "starting_structure": "a measured one from the Crystallography Open Database"}, "values": {"filled_shells": {"K 3p": {"electrons_per_atom": 6.0, "centre_eV": -12.7, "lower_mark_eV": -12.9, "upper_mark_eV": -12.3}, "Y 4d": {"electrons_per_atom": 1.7, "centre_eV": null, "lower_mark_eV": null, "upper_mark_eV": -1.1}, "S 3p": {"electrons_per_atom": 5.0, "centre_eV": -1.43, "lower_mark_eV": -2.5, "upper_mark_eV": -0.5}}, "shares_within_0.3_eV_of_the_valence_band_top_percent": {"S 3p": 96, "Y 4d": 2, "the rest": 2}, "shares_within_0.3_eV_of_the_conduction_band_bottom_percent": {"Y 4d": 74, "S 3p": 8, "the rest": 18}, "shares_of_the_highest_filled_state_percent": {"S 3p": 99, "the rest": 1}, "shares_of_the_lowest_empty_state_percent": {"Y 4d": 75, "S 3p": 7, "the rest": 18}}, "ground_state": {"method": "r²SCAN+rVV10", "program": "our DFT code", "energy_above_hull_meV_per_atom": 0, "magnetic_order": "none"}, "notes_on_the_results": {"notes": ["Part of Y 4d lies far down, among the s bands, which pull its lower mark down to −11.0 eV, and can pull its centre too, which comes out at −2.78 eV, so neither is given as a value.", "The highest energy at which K 3p holds most of the states is −12.54 eV, and the next band begins 0.70 eV above that."]}, "run_times": {"this_property": ["Our DFT code, r²SCAN+rVV10 single point with density of states (4 atoms, 7×7×7 k-mesh, 16×16×16 k-mesh for the density of states): 7 s on 16 vCPUs (AMD EPYC)."]}}